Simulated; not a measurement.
{"formula": "Rh2UO6", "space_group": "P4_2/mnm", "property": "Bader charges", "method": {"name": "r²SCAN, with Bader's analysis of the density", "program": "our DFT code", "known_error": "In our tests on over 100 crystals, our DFT code's and VASP's mean charges of an element differed by 0.01 e in the median, and by about 0.3 e at most, in perchlorates, where our DFT code's match a calculation with all the electrons."}, "notes": ["A Bader charge is not an oxidation state: in a salt it's usually smaller, and in an alloy it also counts how the atoms share the space.", "Our own script averages the atoms' charges, and gives any maximum of the density on a bond between two like atoms of a non-metal or metalloid to those atoms.", "The values leave out spin–orbit coupling.", "The remaining notes are on the crystal's structure and ground state.", "Where empty 5f levels set the gap, that in r²SCAN can be far narrower than a hybrid functional's, and we haven't tested it against measurement.", "With spin–orbit coupling a gap in r²SCAN is usually too narrow, so it needn't be nearer the real one than the gap without."], "values": {"mean_charges_e": {"Rh": 1.48, "U": 2.97, "O": -0.99}, "mean_basin_volumes_Å3": {"Rh": 11.8, "U": 14.2, "O": 11.4}}, "structure": {"cell": {"a": 4.765, "c": 9.367}, "sites": [["Rh", "4e", 0, 0, 0.3304], ["U", "2a", 0, 0, 0], ["O", "4f", 0.3131, 0.3131, 0], ["O", "8j", 0.2985, 0.2985, 0.3322]], "relaxed_in": "r²SCAN", "starting_structure": "a calculated one from the Materials Project"}, "ground_state": {"method": "r²SCAN", "program": "our DFT code", "energy_above_hull_meV_per_atom": 0, "magnetic_order": "none"}, "run_times": {"this_property": ["Our DFT code, r²SCAN single point with Bader charges (18 atoms, 192 k-points): 26 s on 4 vCPUs (AMD EPYC)."]}}